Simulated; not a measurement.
{"formula": "Li4YbN2", "space_group": "I4_1/amd", "property": "refractive index and optical absorption", "method": {"name": "r²SCAN by independent particles, moved to HSE06's gap, without excitons, local fields, phonons or spin–orbit coupling", "program": "dft"}, "notes": ["Optical spectrum by independent particles, in the DFT code with r²SCAN, without excitons, local fields, phonons or spin–orbit coupling. Every transition is moved up by 0.68 eV, which makes the least direct gap 0.79 eV, as in HSE06. That is also its band gap.", "Coordinates of k are in the reciprocal axes of the conventional cell.", "The remaining notes are on the crystal's structure and ground state.", "r²SCAN binds trivalent Yb too weakly, by about 0.6 eV for each Yb atom beyond its usual error, and divalent YbCl₂ by 0.4, in our tests against measurement.", "r²SCAN puts ytterbium's filled 4f states too high, so the real gap may be much wider than r²SCAN's."], "caution": "Some of these results are doubtful; see the notes after them.", "structure": {"origin_choice": 2, "cell": {"a": 3.74, "c": 24.766}, "sites": [["Li", "8e", 0, 0.25, 0.3109], ["Li", "8e", 0, 0.25, 0.7703], ["Yb", "4a", 0, 0.75, 0.125], ["N", "8e", 0, 0.25, 0.0638]], "relaxed_in": "r²SCAN", "starting_structure": "a guess, made by putting other elements into another crystal's structure, and relaxing or resizing it with learned potentials"}, "values": {"refractive_index_at_589_nm": null, "onset_of_direct_absorption_at_1_per_μm_eV": null}, "ground_state": {"method": "r²SCAN", "program": "dft", "energy_above_hull_meV_per_atom": 58, "magnetic_order": "none"}, "notes_on_the_results": {"notes": ["The unshifted direct gap is under 0.15 eV. The dipoles grow as one over that gap, and a shift doesn't shrink them, so the absorption near the edge can be far too high. So none of the figures in these notes is given as a value.", "The transition across r²SCAN's least direct gap, at the zone-boundary point k = (0.5, 0.5, 0.5), is weak: its Kane energy 2|p|²/m is 0.02 eV, as a mean over polarisations (0.03 across c and 0.00 along c). Both ends of the gap are degenerate there, and the Kane energy is for one state at one end, summed over those at the other. If their numbers differ, that one state is at the end with fewer. The first one at that point whose mean Kane energy is 1 eV or more lies 2.37 eV higher. But absorption is strong just above that gap, from transitions at other k-points, so this one doesn't describe the edge, which is given no Kane energy.", "Averaged over polarisations, absorption reaches 1 per μm (10⁴ cm⁻¹) at 0.79 eV, which is at the band gap of 0.79 eV, and 10 per μm at 0.82 eV. At 589 nm (2.10 eV) it is 38 per μm.", "Up to 8 eV, the mean ε₂, smoothed by 0.1 eV, has 5 peaks, of which the lowest in energy and the most prominent are 17 at 1.0 eV, 8.3 at 4.7 eV, 6.5 at 5.8 eV and 4.0 at 7.3 eV.", "With the ions held, the mean permittivity is 12.70 in the static limit, for a long-wave index of 3.56 and a birefringence of 0.171. At 589 nm the mean refractive index is 1.60 (1.60 across c and 1.62 along c), with a birefringence of 0.022. That photon's energy lies above the direct gap, so the index there is the real part of a complex one, and can change fast with the wavelength. The mean index doesn't rise from 656 nm to 486, where it is 2.29 and 1.58, so it has no Abbe number.", "Sunlight (AM1.5G) offers 54.9 mA/cm² above the band gap of 0.79 eV, of which a film 500 nm thick on a mirror, with no reflection at its front, absorbs 54.8. With only the radiative loss of a perfect absorber with that gap, the film's efficiency would be 25.8%.", "The shift exceeds the gap that it corrects, so the strength of the absorption near the edge is uncertain. r²SCAN misplaces the f levels of Yb, so the transitions from or to them are unreliable.", "The remaining notes are on the crystal's structure and ground state.", "Spin–orbit coupling takes the ground state's density of states at the Fermi level from 0.00 to 1.68 per eV per atom."], "on_the_method": {"known_error": "Our tests don't cover a spectrum that fails its checks."}}, "run_times": {"this_property": ["HSE06 single point with band energies, 11 runs (14 atoms, 147 k-points): from 2.0 min to 6.1 min (both of those: bands at 10 k-points) on 16 vCPUs, summing to 44 min.", "r²SCAN single point with independent-particle optics (14 atoms, 400 k-points, 100-point k-mesh for the optics, 96 bands, k·p interpolation between the k-points): 37 s on 4 vCPUs (Intel Xeon).", "r²SCAN single point with independent-particle optics (14 atoms, 400 k-points, 1 k-point for the optics, 27 empty bands): 25 s on 4 vCPUs (Intel Xeon).", "Together these used 12 vCPU-hours."]}}